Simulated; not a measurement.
{"title": "On AgCl(100), one Ag atom takes 1 HCOO in exchange for the surface's halide", "sort": "ligand exchange", "process": "A model of a step in thermal atomic layer etching. Materials and reagents are varied systematically, so this pair needn't be a known or workable etch.", "surface": "AgCl(100). The reacting atom is one of the top Ag atoms, chosen for its low coordination. It starts with 4 Cl as neighbours, of which no Cl is terminal.", "notation": "Each energy is that of its equation's right side less the left, so it's negative where energy is released. What isn't in square brackets is a gas.", "series": [{"series": "On chlorides, heavier halides and chlorinated surfaces, a metal atom takes 1 HCOO in exchange for the surface's halide", "what_changes": "the surface", "here": "AgCl(100)"}, {"series": "On AgCl(100), one Ag atom takes 1 of an anionic ligand in exchange for the surface's halide", "what_changes": "the ligand", "here": "HCOO"}, {"series": "On chlorides, heavier halides and chlorinated surfaces, a metal atom takes as many HCOO as its valence", "what_changes": "the surface", "here": "AgCl(100)"}], "method": {"slab": "The slab was cut from the crystal, at r²SCAN+rVV10's lattice, as a stoichiometric and nonpolar one whose ending the learned potential PET-MAD chose. Both its sides were relaxed in r²SCAN+rVV10 before its lowest atoms were held. As it relaxed, its top layer sheared, which made the Ag–Cl bonds there very uneven. For this record DFT relaxed all but the 24 held atoms of the slab's 96 (Ag₄₈Cl₄₈), in a periodic cell of 14.02 by 14.02 Å at 67° (1.81 nm²) that is 27.5 Å high.", "dft": "Plane-wave PAW DFT in our DFT code, with a cutoff of 570 eV (around which the plane waves fade out), the Γ point alone, Gaussian smearing of 0.02 eV and a dipole correction. Each gas is one molecule in a box, at the same cutoff. Structures were converged on r²SCAN+rVV10's own forces, to 0.03 eV/Å unless a doubt says otherwise, by our optimiser, in which a learned potential only chooses the next point. Each energy is then a single point with a search for lower electronic states, magnetic ones included. The values in HSE06-D3(BJ), rev-vdW-DF2, RPBE and ωB97M-V are such single points on r²SCAN+rVV10's structures, and not those methods' own minima or saddles. RPBE has no dispersion term, so can put a state that dispersion binds, as it does a large adsorbed molecule, far too high.", "search": "Each changed surface was searched with the potential PET-MAD-S 1.6, learned from r²SCAN without spin, with D3(BJ) added, in 144 to 528 relaxations from random starts, short hot dynamics, ligands placed anew and hops of anions. Only forms in which every ligand is whole and bonded to the reacting atom, and no other metal atom has moved by over 1.6 Å, were counted. Those counts include a deeper search, from new starts and with more moves of anions, for the surface without its Ag atom and 1 Cl. The vacancy was also searched without the limit on moves, which gained 0.1 eV at most. Molecules' shapes and spins were searched with the learned potential OrbMol-v2. DFT relaxed the lowest one or few of each, and its own lowest is given. A lower form may exist.", "crystal": "The bulk crystal is AgCl in the space group Fm-3m, relaxed in r²SCAN+rVV10, with a 7×7×7 mesh of k-points."}, "known_errors": ["This sort missed our check against the temperatures at which chlorosilanes and TiCl₄ begin to etch fluoride powders, which tests only an order. Over 17 cases, the energy of an atom's whole removal from one flat face in r²SCAN+rVV10 put 28 of 38 like pairs (74%) in the measured order, where the mark was 75% and chance gives 50%. Those cases rest on seven slabs, and no other ligand or sort of surface was tested.", "A search with twice the effort and another seed led DFT to a form of one of the changed surfaces over 0.1 eV lower in 11 of 46 repeated cases (by up to 1.33 eV). Those repeats were made without any deeper search. On halides, slabs with 1.5 to 2.1 times the atoms changed 12 cases' energies by 0.076 eV on average (2.1% of their mean size), and by at most 0.22. VASP, on the same structures and where it found the same total moments, changed 26 cases' energies by 0.035 eV on average (1.3% of their mean size), and by at most 0.18. A finer k-mesh changed 24 cases' energies by 0.007 eV on average (0.2% of their mean size), and by at most 0.08.", "With two or more ligands on the atom, one search alone can miss a far lower form. ", "Molecules and crystals passed our check of the changes between like cases, against measured or tabulated enthalpies, which include the vibrations that these energies lack. r²SCAN+rVV10's mean errors, with their shares of the enthalpies' mean size, were 0.17 eV (5%) for 19 sublimations of halides, 0.10 eV (9%) for 13 gaseous dimers and adducts, 0.31 eV (33%) for 9 gas reactions that each exchange two to four F for Cl (half of it from InF₃ alone) and 0.33 eV (35%) for 4 reactions that form gaseous acetylacetonates. In the first two groups its values mostly lie above the enthalpies. On r²SCAN+rVV10's structures the four shares were 4, 8, 50 and 52% in HSE06-D3(BJ); 11, 10, 39 and 46% in rev-vdW-DF2; 43, 42, 41 and 53% in RPBE; 4, 5, 35 and 24% in ωB97M-V.", "Energies are electronic ones, extrapolated to no smearing, with no zero-point, thermal or entropy terms and no spin–orbit coupling. They hold for this slab and coverage, and the slab's size wasn't varied for this case.", "These are differences between minima. No barrier was calculated, nor any decomposition of the ligands, and each gas is the one written molecule, though some would condense or form larger ones."], "doubts": ["Some of these results are doubtful; see the notes after them."], "values": [{"quantity": "energy to take up the last ligand from its acid", "definition": "[the starting surface] + HCOOH → [the surface with 1 HCOO on its Ag atom and 1 Cl fewer] + HCl", "eV": {"r²SCAN+rVV10": 0.67, "HSE06-D3(BJ)": 0.99, "rev-vdW-DF2": 0.72, "RPBE": 1.07, "ωB97M-V": 0.97}, "agreement": "The 4 methods with dispersion agree on the sign, and span 0.32 eV, or 48% of r²SCAN+rVV10's value. RPBE, without dispersion, has the same sign as r²SCAN+rVV10."}, {"quantity": "energy for the atom to leave with its ligands", "definition": "[the surface with 1 HCOO on its Ag atom and 1 Cl fewer] → [the surface without its Ag atom and 1 Cl] + Ag(HCOO)", "eV": {"r²SCAN+rVV10": 2.95, "HSE06-D3(BJ)": 2.57, "rev-vdW-DF2": 2.23, "RPBE": 0.53, "ωB97M-V": 2.76}, "agreement": "The 4 methods with dispersion agree on the sign, and span 0.72 eV, or 24% of r²SCAN+rVV10's value. RPBE, without dispersion, has the same sign as r²SCAN+rVV10."}, {"quantity": "energy for the atom to leave as its plain halide", "definition": "[the starting surface] → [the surface without its Ag atom and 1 Cl] + AgCl", "eV": {"r²SCAN+rVV10": 3.09, "HSE06-D3(BJ)": 2.92, "rev-vdW-DF2": 2.4, "RPBE": 0.99, "ωB97M-V": 3.15}, "agreement": "The 4 methods with dispersion agree on the sign, and span 0.75 eV, or 24% of r²SCAN+rVV10's value. RPBE, without dispersion, has the same sign as r²SCAN+rVV10."}, {"quantity": "energy of the whole removal from this site", "definition": "[the starting surface] + HCOOH → [the surface without its Ag atom and 1 Cl] + Ag(HCOO) + HCl", "eV": {"r²SCAN+rVV10": 3.62, "HSE06-D3(BJ)": 3.56, "rev-vdW-DF2": 2.95, "RPBE": 1.6, "ωB97M-V": 3.72}, "agreement": "The 4 methods with dispersion agree on the sign, and span 0.77 eV, or 21% of r²SCAN+rVV10's value. RPBE, without dispersion, has the same sign as r²SCAN+rVV10."}, {"quantity": "energy of the whole removal from the bulk crystal", "definition": "[one Ag atom's share of the bulk crystal] + HCOOH → Ag(HCOO) + HCl", "eV": {"r²SCAN+rVV10": 3.06, "HSE06-D3(BJ)": 3.09, "rev-vdW-DF2": 2.61, "RPBE": 1.66, "ωB97M-V": 2.94}, "agreement": "The 4 methods with dispersion agree on the sign, and span 0.48 eV, or 16% of r²SCAN+rVV10's value. RPBE, without dispersion, has the same sign as r²SCAN+rVV10."}], "states": {"about": "All of these are r²SCAN+rVV10's, unless a key names another method. An atom's number is its place in the cell, and a bonded neighbour is any atom within about 1.3 times the sum of the covalent radii. A slab's gap and edges are those of the whole thin slab at its k-points, surface states and underside included, so they aren't the material's own. Where a molecule has no bound empty level, its LUMO is a state of its box. The dipole is the whole cell's, and is positive where its positive end is on top. Numbers differ from state to state. Positions are those of the reacting atom, its ligands and their bonded neighbours, or of the atoms around a vacancy, with the vacuum along +z.", "each": [{"state": "the starting surface", "formula": "Ag₄₈Cl₄₈", "bonded_neighbours_Å": {"Ag46": "Cl79 2.55, Cl84 2.58, Cl71 2.71, Cl83 2.85"}, "bonds_that_tie_it_to_the_surface_Å": {"Ag46": [2.55, 2.58, 2.71, 2.85]}, "bader_charges_e": {"Ag46": 0.59}, "gap_eV": {"r²SCAN+rVV10": 1.77, "HSE06-D3(BJ)": 2.72}, "band_edges_from_the_vacuum_eV": {"r²SCAN+rVV10": {"highest_filled": -6.19, "lowest_empty": -4.42}, "HSE06-D3(BJ)": {"highest_filled": -6.84, "lowest_empty": -4.13}}, "dipole_e_Å": -0.01, "positions_Å": "Ag46 6.80 3.59 14.07; Cl71 6.50 4.35 11.48; Cl79 9.25 3.05 14.49; Cl83 6.01 0.88 14.49; Cl84 4.42 4.50 14.48"}, {"state": "the surface with 1 HCOO on its Ag atom and 1 Cl fewer", "formula": "Ag₄₈CHO₂Cl₄₇", "other_starts_relaxed_by_dft_lie_higher_by_eV": [0.04, 0.04], "bonded_neighbours_Å": {"Ag46": "O96 2.43, Cl82 2.51, Cl83 2.61, Cl71 2.72"}, "bonds_that_tie_it_to_the_surface_Å": {"Ag46": [2.51, 2.61, 2.72]}, "ligands'_bonds_to_metal_atoms_Å": ["HCOO: O96–Ag45 2.24, O96–Ag46 2.43, O98–Ag41 2.40"], "rise_from_its_starting_place_Å": -0.01, "bader_charges_e": {"Ag46": 0.58, "O96": -1.22, "O98": -1.24, "sum over the ligands": -0.68}, "gap_eV": {"r²SCAN+rVV10": 1.79, "HSE06-D3(BJ)": 2.74}, "band_edges_from_the_vacuum_eV": {"r²SCAN+rVV10": {"highest_filled": -6.17, "lowest_empty": -4.38}, "HSE06-D3(BJ)": {"highest_filled": -6.83, "lowest_empty": -4.09}}, "dipole_e_Å": 0.0, "positions_Å": "Ag41 10.31 5.96 13.88; Ag45 4.70 6.90 13.94; Ag46 5.53 3.37 14.06; Cl71 6.49 4.36 11.72; Cl82 6.47 1.09 14.50; Cl83 3.12 4.27 14.55; O96 6.09 5.53 15.02; C97 7.34 5.69 15.00; O98 7.98 6.46 14.24; H99 7.92 5.08 15.71"}, {"state": "HCOOH", "formula": "CH₂O₂", "bonded_neighbours_Å": {"H1": "O2 0.97"}, "bader_charges_e": {"H1": 0.59, "O4": -1.21}}, {"state": "HCl", "formula": "HCl", "bonded_neighbours_Å": {"H1": "Cl2 1.28"}, "bader_charges_e": {"H1": 0.29, "Cl2": -0.29}}, {"state": "the surface without its Ag atom and 1 Cl", "formula": "Ag₄₇Cl₄₇", "other_starts_relaxed_by_dft_lie_higher_by_eV": [0.01, 0.16], "bonded_neighbours_Å": {"Cl69": "Ag24 2.60, Ag30 2.71, Ag34 2.71, Ag33 2.76, Ag32 2.86", "Cl82": "Ag39 2.48, Ag46 2.49, Ag34 2.65", "Ag34": "Cl82 2.65, Cl69 2.71, Cl58 2.76, Cl66 2.82, Cl67 2.84, Cl52 2.86", "Cl81": "Ag45 2.51, Ag33 2.61, Ag38 2.66", "Ag24": "Cl69 2.60, Cl77 2.65, Cl54 2.75, Cl60 2.76, Cl58 2.77", "Ag41": "Cl79 2.47, Cl74 2.50, Cl54 2.70", "Ag33": "Cl81 2.61, Cl68 2.69, Cl69 2.76, Cl66 2.79, Cl62 2.82", "Ag46": "Cl82 2.49, Cl72 2.54, Cl66 2.76"}, "gap_eV": {"r²SCAN+rVV10": 1.71, "HSE06-D3(BJ)": 2.66}, "dipole_e_Å": -0.06, "positions_Å": "Ag24 9.19 3.85 11.72; Ag33 3.93 4.81 11.72; Ag34 5.93 1.69 11.89; Ag41 9.21 6.26 14.03; Ag46 3.26 1.93 14.31; Cl69 6.64 4.30 11.65; Cl81 3.79 4.83 14.33; Cl82 5.59 1.06 14.45"}, {"state": "Ag(HCOO)", "formula": "AgCHO₂", "bonded_neighbours_Å": {"Ag1": "O2 2.29, O4 2.29, C3 2.58"}, "bader_charges_e": {"Ag1": 0.65, "O2": -1.21, "O4": -1.21}, "homo_lumo_gap_eV": {"r²SCAN+rVV10": 2.66, "HSE06-D3(BJ)": 3.71}, "positions_Å": "Ag1 9.36 9.22 8.11; O2 8.61 7.07 7.82; C3 7.44 7.51 7.97; O4 7.13 8.71 8.18; H5 6.62 6.77 7.91"}, {"state": "AgCl", "formula": "AgCl", "bonded_neighbours_Å": {"Ag1": "Cl2 2.28"}, "bader_charges_e": {"Ag1": 0.55, "Cl2": -0.55}}]}, "notes_on_the_results": {"doubts": ["As it relaxed in r²SCAN+rVV10, the slab sheared. Every Ag now has another at about 3.1 Å, against 3.9 in the crystal, so this may not be the real face."]}, "run_times": ["r²SCAN+rVV10 relaxation in our DFT code, with the learned potential PET-MAD choosing the steps, 11 runs (94 to 99 atoms): 35 to 299 s each on 16 vCPUs (AMD EPYC, Intel Xeon).", "r²SCAN+rVV10 single point in our DFT code, with a search for lower electronic states, 11 runs (94 to 99 atoms): 94 to 233 s each on 16 vCPUs (AMD EPYC, Intel Xeon, Intel Xeon 6975P-C).", "search for low forms with the learned potential PET-MAD and D3(BJ), 5 runs (94 to 99 atoms): 937 to 2,705 s each on 16 vCPUs (AMD EPYC, Intel Xeon).", "search for low forms with the learned potential PET-MAD and D3(BJ) (96 atoms): 1,474 s on 32 vCPUs (AMD EPYC).", "rev-vdW-DF2 single point in our DFT code, with a search for lower electronic states, 4 runs (94 to 99 atoms): 47 to 122 s each on 16 vCPUs (AMD EPYC, Intel Xeon 6975P-C).", "RPBE single point in our DFT code, with a search for lower electronic states, 4 runs (94 to 99 atoms): 36 to 184 s each on 16 vCPUs (AMD EPYC, Intel Xeon Platinum 8259CL).", "HSE06-D3(BJ) single point in our DFT code, with a search for lower electronic states, 3 runs (94 to 96 atoms): 20 to 24 s each on one H200.", "ωB97M-V single point in our DFT code, with a search for lower electronic states, 3 runs (94 to 96 atoms): 50 to 63 s each on one H200.", "HSE06-D3(BJ) single point in our DFT code, with a search for lower electronic states (99 atoms): 25 s on one H100.", "ωB97M-V single point in our DFT code, with a search for lower electronic states (99 atoms): 65 s on one H100.", "search for a molecule's low forms with the learned potential OrbMol-v2, 4 runs (2 to 5 atoms): 9 to 30 s each on 8 vCPUs (AMD EPYC, Intel Xeon).", "r²SCAN+rVV10 relaxation of a molecule in our DFT code, with the learned potential OrbMol-v2 choosing the steps, 4 runs (2 to 5 atoms): 13 to 20 s each on 16 vCPUs (AMD EPYC).", "r²SCAN+rVV10 single point of a molecule in our DFT code, with a search for lower electronic states, 4 runs (2 to 5 atoms): 37 to 97 s each on 8 vCPUs (AMD EPYC, AMD EPYC 9755).", "rev-vdW-DF2 single point of a molecule in our DFT code, with a search for lower electronic states, 4 runs (2 to 5 atoms): 21 to 52 s each on 8 vCPUs (AMD EPYC, AMD EPYC 9755).", "RPBE single point of a molecule in our DFT code, with a search for lower electronic states, 4 runs (2 to 5 atoms): 9 to 17 s each on 8 vCPUs (AMD EPYC).", "HSE06-D3(BJ) single point of a molecule in our DFT code, with a search for lower electronic states, 4 runs (2 to 5 atoms): 17 to 134 s each on 8 vCPUs (AMD EPYC, Intel Xeon).", "ωB97M-V single point of a molecule in our DFT code, with a search for lower electronic states, 3 runs (2 to 5 atoms): 60 to 72 s each on 8 vCPUs (AMD EPYC).", "a run of our DFT code that needed more memory (5 atoms): 52 s on 8 vCPUs (AMD EPYC).", "ωB97M-V single point of a molecule in our DFT code, with a search for lower electronic states (5 atoms): 20 s on one H100.", "r²SCAN+rVV10 single point of the bulk crystal in our DFT code, with a search for lower electronic states (2 atoms): 4 s on 16 vCPUs (AMD EPYC).", "rev-vdW-DF2 single point of the bulk crystal in our DFT code, with a search for lower electronic states (2 atoms): 7 s on 16 vCPUs (AMD EPYC).", "RPBE single point of the bulk crystal in our DFT code, with a search for lower electronic states (2 atoms): 3 s on 16 vCPUs (AMD EPYC).", "HSE06-D3(BJ) single point of the bulk crystal in our DFT code, with a search for lower electronic states (2 atoms): 17 s on one H200.", "ωB97M-V single point of the bulk crystal in our DFT code, with a search for lower electronic states (2 atoms): 15 s on one H200."]}